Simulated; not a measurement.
{"formula": "WSe2", "space_group": "P6_3/mmc", "property": "relaxed structure and ground state", "method": {"name": "PBE0", "program": "dft", "in_general": "The crystal is relaxed with density functional theory in a plane-wave PAW code, using PBE0, a hybrid functional with a quarter of exact exchange, with spin. DFT starts from a learned potential's guess (PET-MAD or PET-OMat) where that lies near the starting structure, and from the starting structure too where the guess goes far. A few collinear magnetic orders are tried wherever a moment survives, and the relaxation keeps the starting symmetry unless such an order lowers it. All this is at 0 K, for perfectly ordered crystals, without zero-point energy, spin–orbit coupling, a Hubbard U or long-range dispersion forces. Here r²SCAN relaxes each crystal first and searches its magnetic orders. PBE0 then relaxes it again on a coarser k-mesh, and its energy is corrected to the usual mesh by the change that r²SCAN shows between the two. In HSE06, where we tested it, that leaves an error of about 2 meV per atom in an insulator, and up to 20 in a metal. Where both functionals give a crystal no moments and a gap of over 0.15 eV, and r²SCAN shows that the coarser mesh displaces its structure, that is corrected in the same way."}, "structure": {"cell": {"a": 3.286, "c": 14.768}, "sites": [["W", "2c", "1/3", "2/3", 0.25], ["Se", "4f", "1/3", "2/3", 0.6374]], "relaxed_in": "PBE0", "starting_structure": "a measured one from the Crystallography Open Database", "before_relaxation": {"space_group": "P6_3/mmc", "cell": {"a": 3.282, "c": 12.96}, "sites": [["W", "2c", "1/3", "2/3", 0.25], ["Se", "4f", "1/3", "2/3", 0.6211]]}}, "values": {"volume_Å3_per_atom": 23.01, "density_g_per_cm3": 8.22, "formation_energy_eV_per_atom": -0.638, "band_gap_eV": 2.59, "least_direct_gap_eV": 2.64, "magnetic_order": "none"}, "measured": ["Measured at an unlisted temperature: a = 3.282 Å and c = 12.960 Å (Schutte et al., Journal of Solid State Chemistry, 1987; COD 9012193). The relaxed volume is 14.2% larger. In the measured cell, the relaxed fractional coordinates put every atom within 0.22 Å of its measured place."], "notes_on_the_results": {"notes": ["Relaxed WSe₂: space group P6_3/mmc, 6 atoms in the primitive cell, 23.01 Å³ per atom, 8.22 g/cm³", "Neighbours: W has 6 Se at 2.52 Å and 6 W at 3.29 Å [WSe₆ trigonal prism]. Se has 3 W at 2.52 Å.", "The strongest bonds, judged by their lengths, form layers, and the shortest contact between those is Se–Se at 4.48 Å.", "Formation energy: −0.638 eV per atom, from bcc W (space group Im-3m) and trigonal Se (space group P3_121).", "Magnetism: no moments.", "r²SCAN had relaxed the crystal to 21.76 Å³ per atom.", "Band gap (PBE0): 2.59 eV, indirect, from K to a point near k = (0.18, 0.18, 0). The least direct gap is 2.64 eV, at K. On this structure r²SCAN's gap is 1.61 eV, and its least direct gap is 1.71 eV. Here k is in the reciprocal axes of the conventional cell."]}, "run_times": {"this_calculation": ["r²SCAN single point, 3 runs (6 atoms): from 6 s (72 k-points) to 11 s (98 k-points, spin-polarised) on 4 vCPUs (Intel Xeon), summing to 27 s.", "r²SCAN relaxation, 2 runs (6 atoms): 10 s (363 k-points, 4 steps) and 13 s (98 k-points, 7 steps) on 4 vCPUs (Intel Xeon).", "PBE0 relaxation, 2 runs (6 atoms, 72 k-points): 37 s (2 steps) and 85 s (8 steps) on 16 vCPUs (Intel Xeon).", "r²SCAN single point with band energies, 3 runs (6 atoms, 98 k-points): from 8 s (bands at 68 k-points) to 11 s (bands at 18 k-points) on 4 vCPUs (Intel Xeon), summing to 28 s.", "PBE0 single point with band energies (6 atoms, 98 k-points, bands at 3 k-points): 17 s on 16 vCPUs (AMD EPYC).", "Together these used 42 vCPU-minutes."]}}